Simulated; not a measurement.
{"formula": "CaCu7O12", "space_group": "Im-3", "property": "relaxed structure and formation energy", "method": {"name": "r²SCAN", "program": "dft", "known_error": "On oxides and halides in our tests, it missed measured formation enthalpies by 0.07 eV per atom and volumes by 1% on average. Its competing phases and elements may have used any of our builds. Put on one zero, their energies agreed within 0.13 meV per atom in nine of ten, but about one magnetic run in fifty ended in another state."}, "notes": ["A learned potential took the relaxation's first steps, and DFT finished it. No distortion of lower symmetry was looked for, except any that an order of spins or orbitals brings, so the crystal may be unstable against one.", "The hull is built from a list of measured and predicted phases of these elements, in the same method. Most of those were relaxed by a learned potential and then loosely by DFT, which in a few left the potential's cell as it was.", "In our tests the cohesive energies of 22 transition metals missed by 0.4 eV per atom on average, and a compound carries its elements' errors in proportion.", "The states at the Fermi level are averaged over about 0.1 eV.", "A label such as Cu1 counts that element's sites, in the structure's order.", "The formation energy is relative to fcc Ca, fcc Cu and O₂ molecules.", "Our list of phases has no other structure of this formula, so none was compared.", "Without a U, r²SCAN can turn an insulating oxide or halide with moments into a metal.", "r²SCAN can give a metal moments that are too large, or that the real one lacks, and can choose the wrong order."], "structure": {"cell": {"a": 7.213}, "sites": [["Ca", "2a", 0, 0, 0], ["Cu", "6b", 0, 0.5, 0.5], ["Cu", "8c", 0.25, 0.25, 0.25], ["O", "24g", 0, 0.1729, 0.3118]], "relaxed_in": "r²SCAN", "before_relaxation": {"source": "a calculated one from the Alexandria database", "space_group": "Im-3", "cell": {"a": 7.307}, "sites": [["Ca", "2a", 0, 0, 0], ["Cu", "6b", 0, 0.5, 0.5], ["Cu", "8c", 0.25, 0.25, 0.25], ["O", "24g", 0, 0.1726, 0.3106]]}}, "values": {"formation_energy_eV_per_atom": -0.858, "energy_above_hull_meV_per_atom": 59, "cohesive_energy_eV_per_atom": 4.03, "band_gap_eV": 0.0, "states_at_fermi_level_per_eV_per_atom": 0.41, "unenhanced_sommerfeld_coefficient_mJ_per_K2_per_mol_of_atoms": 0.96, "density_g_per_cm3": 5.99, "volume_Å3_per_atom": 9.38, "magnetic_order": "antiferromagnetic", "kind_of_order_is_decided_in_this_method": true, "net_moment_μB_per_formula_unit": 0.0, "dimensions_of_bonding": 3, "is_polar": false, "nearest_neighbours_Å": {"Cu–O": 1.84, "Ca–O": 2.57}, "neighbours": {"Ca": "12 O at 2.57 Å [CaO₁₂ icosahedron]", "Cu1": "4 O at 1.84 Å [CuO₄ square, angles 85 to 95°]", "Cu2": "6 O at 1.94 Å [CuO₆ octahedron]", "O": "3 Cu (1 at 1.84 and 2 at 1.94 Å) and 1 Ca at 2.57 Å"}, "shortest_distances_of_other_pairs_Å": {"Ca–Cu": 3.12, "Cu–Cu": 3.12}, "lowest_mixture_of_other_formulas": [{"formula": "Cu3O4", "space_group": "P2_1/c", "share_of_atoms": 0.583, "formation_energy_eV_per_atom": -0.668, "structure_is_by_analogy": true}, {"formula": "CaCu2O4", "space_group": "I4_1/a", "share_of_atoms": 0.35, "formation_energy_eV_per_atom": -1.502, "structure_is_from": "the Materials Project"}, {"formula": "O2", "space_group": "C2/m", "share_of_atoms": 0.067, "formation_energy_eV_per_atom": -0.028, "structure_is_from": "the Materials Project"}], "energy_above_that_mixture_meV_per_atom": 59}, "notes_on_the_results": {"notes": ["Through its 12 O, Ca shares faces with 8 Cu, and edges with 6 Cu. Through its 4 O, Cu1 shares edges with 2 Ca, and corners with 8 Cu (Cu–O–Cu 111°). Through its 6 O, Cu2 shares faces with 2 Ca, and corners with 12 Cu (Cu–O–Cu 111 to 137°)."]}, "run_times": {"relaxation_and_ground_state": ["The learned potential PET-MAD, first guess at the structure, which DFT may not use (20 atoms): 13 s on 4 vCPUs (AMD EPYC).", "r²SCAN single point, 13 runs: from 6 s (20 atoms, 6×6×6 k-mesh, light settings) to 93 s (40 atoms, 54 k-points, spin-polarised, light settings) on 4 vCPUs, summing to 7.8 min.", "r²SCAN single point, 4 runs (spin-polarised, light settings): from 7 s (20 atoms, 6×6×6 k-mesh) to 35 s (40 atoms, 108 k-points) on 16 vCPUs (AMD EPYC), summing to 80 s.", "r²SCAN relaxation, 2 runs (20 atoms, 6×6×6 k-mesh, 5 steps): 13 to 17 s each on 4 vCPUs.", "r²SCAN relaxation (40 atoms, 5×5×5 k-mesh, spin-polarised, 5 steps): 23 s on 16 vCPUs (AMD EPYC).", "r²SCAN single point with band energies (40 atoms, 256 k-points, bands at 65 k-points, spin-polarised): 73 s on 16 vCPUs (Intel Xeon).", "Together these used 81 vCPU-minutes."]}}